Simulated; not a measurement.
{"formula": "Ca3Fe2Si3O12", "space_group": "Ia-3d", "property": "formation and cohesive energy", "units": {"formation energy": "eV per atom", "cohesive energy": "eV per atom"}, "notes": ["The measured volume is a single paper's, mostly at room temperature, and other papers' can differ from it by 1 or 2%.", "These energies are for 0 K, without zero-point motion, and without spin–orbit coupling unless their method names it.", "The starting structure is a measured one from the Crystallography Open Database, with 80 atoms in the primitive cell.", "The ground states with a U are in r²SCAN+U (U = 2.5 eV on Fe) and PBE+U (U = 3.5 eV on Fe).", "Each ground state has the lowest of a few collinear magnetic orders, which needn't be the real crystal's.", "A method without structure_from relaxed the crystal itself. Its time sums all of its runs on this crystal, with any search of magnetic orders. A method with structure_from starts from that ground state, whose runs its time leaves out, and so does one with relaxed_again_from, which then relaxes the crystal by its own method. Runs on elements and free atoms, which many crystals share, are mostly left out too. Machines differ, so like runs' times can differ severalfold. K-points are counted before symmetry."], "calculated": {"the local density approximation": [{"method": "LDA", "program": "our DFT code", "notes": ["Its PAW files were made for PBE, and in tests two programs' LDA formation energies typically differed by 0.01 eV per atom, and by 0.02 in oxides."], "values": {"formation energy": -2.87}, "volume_above_measured_percent": -3.9, "magnetic_order": "antiferromagnetic", "vCPU_hours": 9.1, "longest_run": "Our DFT code, LDA single point with band energies (160 atoms, 32 k-points, bands at 17 k-points, spin-polarised): 10 min on 16 vCPUs (Intel Xeon)"}], "GGAs": [{"method": "BLYP", "program": "our DFT code", "values": {"formation energy": -2.65}, "volume_above_measured_percent": 5.8, "magnetic_order": "antiferromagnetic", "vCPU_hours": 5.2, "longest_run": "Our DFT code, BLYP single point with band energies (160 atoms, 32 k-points, bands at 16 k-points, spin-polarised): 4.2 min on 16 vCPUs (AMD EPYC)"}, {"method": "PBE", "program": "our DFT code", "values": {"formation energy": -2.544}, "volume_above_measured_percent": 3.1, "magnetic_order": "antiferromagnetic", "vCPU_hours": 7.3, "longest_run": "Our DFT code, PBE single point with band energies (160 atoms, 32 k-points, bands at 26 k-points, spin-polarised): 8.0 min on 16 vCPUs (AMD EPYC)"}, {"method": "PBEsol", "program": "our DFT code", "values": {"formation energy": -2.625}, "volume_above_measured_percent": -0.5, "magnetic_order": "antiferromagnetic", "vCPU_hours": 8.8, "longest_run": "Our DFT code, PBEsol single point with band energies (160 atoms, 32 k-points, bands at 26 k-points, spin-polarised): 13 min on 16 vCPUs (Intel Xeon)", "notes_on_the_results": {"notes": ["Its formation energy is from fcc Ca (space group Fm-3m), hcp Fe (space group P6_3/mmc, antiferromagnetic in PBEsol, unlike the real metal; PBEsol puts this form 37 meV per atom lower than bcc Fe), Si (space group Fd-3m) and O₂ molecules."]}}, {"method": "revPBE", "program": "our DFT code", "values": {"formation energy": -2.394}, "volume_above_measured_percent": 5.6, "magnetic_order": "antiferromagnetic", "vCPU_hours": 4.5, "longest_run": "Our DFT code, revPBE single point with band energies (160 atoms, 32 k-points, bands at 4 k-points, spin-polarised): 2.5 min on 16 vCPUs (AMD EPYC)"}, {"method": "RPBE", "program": "our DFT code", "values": {"formation energy": -2.382}, "volume_above_measured_percent": 6.5, "magnetic_order": "antiferromagnetic", "vCPU_hours": 5.6, "longest_run": "Our DFT code, RPBE single point (160 atoms, 32 k-points, spin-polarised): 3.0 min on 16 vCPUs (AMD EPYC)"}], "GGAs with dispersion forces": [{"method": "BEEF-vdW", "program": "VASP 6.6.1", "values": {"formation energy": -2.603}, "volume_above_measured_percent": 4.0, "magnetic_order": "antiferromagnetic"}, {"method": "optB88-vdW", "program": "VASP 6.6.1", "values": {"formation energy": -2.811}, "volume_above_measured_percent": 1.5, "magnetic_order": "antiferromagnetic"}, {"method": "PBE+D3", "program": "our DFT code", "values": {"formation energy": -2.63}, "volume_above_measured_percent": 0.9, "magnetic_order": "antiferromagnetic", "vCPU_hours": 15, "longest_run": "Our DFT code, PBE+D3 single point with band energies (160 atoms, 32 k-points, bands at 26 k-points, spin-polarised): 33 min on 16 vCPUs (Intel Xeon)"}, {"method": "rev-vdW-DF2", "program": "VASP 6.6.1", "values": {"formation energy": -2.722}, "volume_above_measured_percent": 0.9, "magnetic_order": "antiferromagnetic"}, {"method": "revPBE+D3", "program": "our DFT code", "values": {"formation energy": -2.562}, "volume_above_measured_percent": 1.1, "magnetic_order": "antiferromagnetic", "vCPU_hours": 5.5, "longest_run": "Our DFT code, revPBE+D3 single point with band energies (160 atoms, 32 k-points, bands at 6 k-points, spin-polarised): 3.5 min on 16 vCPUs (AMD EPYC)"}, {"method": "rVV10", "program": "VASP 6.6.1", "values": {"formation energy": -2.728}, "volume_above_measured_percent": 3.0, "magnetic_order": "antiferromagnetic"}, {"method": "vdW-DF-cx", "program": "VASP 6.6.1", "values": {"formation energy": -2.685}, "volume_above_measured_percent": 0.1, "magnetic_order": "antiferromagnetic"}, {"method": "vdW-DF2", "program": "VASP 6.6.1", "values": {"formation energy": -2.821}, "volume_above_measured_percent": 6.5, "magnetic_order": "antiferromagnetic"}, {"method": "vdW-DF3-opt2", "program": "VASP 6.6.1", "values": {"formation energy": -2.756}, "volume_above_measured_percent": 0.4, "magnetic_order": "antiferromagnetic"}], "meta-GGAs": [{"method": "LAK", "program": "VASP 6.6.1", "values": {"formation energy": -2.927}, "volume_above_measured_percent": 1.4, "magnetic_order": "antiferromagnetic"}, {"method": "revTPSS", "program": "VASP 6.6.1", "notes": ["In our tests this functional took one or more elements, which it isn't run on, to energies that seem too low by over 0.1 eV per atom. A compound could do the same."], "values": {"formation energy": -2.614}, "volume_above_measured_percent": 1.0, "magnetic_order": "antiferromagnetic"}, {"method": "r²SCAN", "program": "our DFT code", "values": {"formation energy": -2.885, "cohesive energy": 6.07}, "volume_above_measured_percent": 0.0, "magnetic_order": "antiferromagnetic", "vCPU_hours": 5.6, "longest_run": "Our DFT code, r²SCAN single point with band energies (160 atoms, 32 k-points, bands at 4 k-points, spin-polarised): 4.8 min on 16 vCPUs (Intel Xeon)"}, {"method": "r²SCAN", "program": "VASP 6.6.1", "values": {"formation energy": -2.889, "cohesive energy": 6.05}, "volume_above_measured_percent": -0.1, "magnetic_order": "antiferromagnetic"}, {"method": "r²SCAN+D3", "program": "our DFT code", "values": {"formation energy": -2.929}, "volume_above_measured_percent": -0.9, "magnetic_order": "antiferromagnetic", "vCPU_hours": 5.7, "longest_run": "Our DFT code, r²SCAN+D3 single point (80 atoms, 4×4×4 k-mesh, spin-polarised): 4.0 min on 16 vCPUs (Intel Xeon)"}, {"method": "r²SCAN+D4", "program": "our DFT code", "values": {"formation energy": -2.925}, "volume_above_measured_percent": -0.7, "magnetic_order": "antiferromagnetic", "vCPU_hours": 6.2, "longest_run": "Our DFT code, r²SCAN+D4 single point with band energies (160 atoms, 32 k-points, bands at 6 k-points, spin-polarised): 6.8 min on 16 vCPUs (Intel Xeon)"}, {"method": "r²SCAN+rVV10", "program": "our DFT code", "values": {"formation energy": -2.941, "cohesive energy": 6.2}, "volume_above_measured_percent": -0.9, "magnetic_order": "antiferromagnetic", "vCPU_hours": 5.0, "longest_run": "Our DFT code, r²SCAN+rVV10 single point with band energies (160 atoms, 32 k-points, bands at 4 k-points, spin-polarised): 3.0 min on 16 vCPUs (AMD EPYC)"}], "functionals with a Hubbard U": [{"method": "PBE+U", "program": "our DFT code", "is_fitted_to_such_measurements": true, "notes": ["The reference energies of O₂, F₂, Cl₂ and each metal with a U, and most values of U, were fitted to measured formation enthalpies, which may have included this crystal's."], "values": {"formation energy": -2.902}, "volume_above_measured_percent": 3.3, "magnetic_order": "antiferromagnetic", "vCPU_hours": 7.4, "longest_run": "Our DFT code, PBE+U single point with band energies (160 atoms, 32 k-points, bands at 4 k-points, spin-polarised): 11 min on 16 vCPUs (Intel Xeon)"}, {"method": "r²SCAN+U", "program": "our DFT code", "is_fitted_to_such_measurements": true, "notes": ["The reference energies of O₂, F₂, Cl₂ and each metal with a U, and most values of U, were fitted to measured formation enthalpies, which may have included this crystal's."], "values": {"formation energy": -2.969}, "volume_above_measured_percent": 0.2, "magnetic_order": "antiferromagnetic", "vCPU_hours": 8.3, "longest_run": "Our DFT code, r²SCAN+U single point (80 atoms, 4×4×4 k-mesh, spin-polarised): 13 min on 16 vCPUs (Intel Xeon)"}], "hybrid functionals": [{"method": "B3LYP", "program": "our DFT code", "values": {"formation energy": -2.898}, "volume_above_measured_percent": 2.3, "magnetic_order": "antiferromagnetic", "vCPU_hours": 12, "longest_run": "Our DFT code, B3LYP single point (80 atoms, 2 k-points, spin-polarised): 9.3 min on 16 vCPUs (Intel Xeon)"}, {"method": "HSE06", "program": "our DFT code", "values": {"formation energy": -2.795}, "volume_above_measured_percent": 0.1, "magnetic_order": "antiferromagnetic", "vCPU_hours": 14, "longest_run": "Our DFT code, HSE06 single point (80 atoms, 2 k-points, spin-polarised): 16 min on 16 vCPUs (Intel Xeon)"}, {"method": "HSE06+D3", "program": "our DFT code", "values": {"formation energy": -2.887}, "volume_above_measured_percent": -2.2, "magnetic_order": "antiferromagnetic", "vCPU_hours": 18, "longest_run": "Our DFT code, HSE06+D3 single point (80 atoms, 2 k-points, spin-polarised): 16 min on 16 vCPUs (Intel Xeon)"}, {"method": "HSEsol", "program": "our DFT code", "values": {"formation energy": -2.882}, "volume_above_measured_percent": -2.3, "magnetic_order": "antiferromagnetic", "vCPU_hours": 35, "longest_run": "Our DFT code, HSEsol relaxation (80 atoms, 2 k-points, spin-polarised, 5 steps): 35 min on 16 vCPUs (Intel Xeon)"}, {"method": "PBE0", "program": "our DFT code", "values": {"formation energy": -2.808}, "volume_above_measured_percent": 0.0, "magnetic_order": "antiferromagnetic", "vCPU_hours": 11, "longest_run": "Our DFT code, PBE0 single point (80 atoms, 2 k-points, spin-polarised): 6.3 min on 16 vCPUs (AMD EPYC)"}, {"method": "r²SCAN0", "program": "our DFT code", "values": {"formation energy": -3.039}, "volume_above_measured_percent": -1.6, "magnetic_order": "antiferromagnetic", "vCPU_hours": 15, "longest_run": "Our DFT code, r²SCAN0 single point (80 atoms, 2 k-points, spin-polarised): 13 min on 16 vCPUs (Intel Xeon)"}, {"method": "r²SCANh", "program": "our DFT code", "values": {"formation energy": -2.948}, "volume_above_measured_percent": -0.7, "magnetic_order": "antiferromagnetic", "vCPU_hours": 11, "longest_run": "Our DFT code, r²SCANh single point (80 atoms, 2 k-points, spin-polarised): 7.1 min on 16 vCPUs (AMD EPYC)"}]}, "without_a_value": [{"methods": ["AM05 in VASP"], "why": "It ran, and gave no value of this that we count. Its report says: Elemental O couldn't be calculated in AM05, so there is no formation energy."}, {"methods": ["optB86b-vdW in VASP"], "why": "It ran, and gave no value of this that we count. Its report says: Elemental Fe couldn't be calculated in optB86b-vdW, so there is no formation energy."}, {"methods": ["SCAN in VASP"], "why": "Our set-up doesn't run it."}, {"methods": ["OFR2 in VASP"], "why": "Our set-up doesn't run it."}]}